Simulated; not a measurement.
{"formula": "CrMnSi2", "space_group": "P2_1", "property": "Bader charges", "method": {"name": "r²SCAN, with Bader's analysis of the density", "program": "our DFT code", "known_error": "In our tests on over 100 crystals, our DFT code's and VASP's mean charges of an element differed by 0.01 e in the median, and by about 0.3 e at most, in perchlorates, where our DFT code's match a calculation with all the electrons."}, "notes": ["A Bader charge is not an oxidation state: in a salt it's usually smaller, and in an alloy it also counts how the atoms share the space.", "Our own script averages the atoms' charges, and gives any maximum of the density on a bond between two like atoms of a non-metal or metalloid to those atoms.", "Electrons between the atoms, as in an electride, count as an atom's unless the density has a maximum there.", "The remaining notes are on the crystal's structure and ground state.", "r²SCAN puts the magnetic metals Cr, Fe and Co too low in energy beside many of their compounds, so one that has been made can seem unstable, most of all where that element is among its competing phases.", "r²SCAN can give a metal moments that are too large, or that the real one lacks, and can choose the wrong order."], "values": {"mean_charges_e": {"Cr": 0.47, "Mn": 0.12, "Si": -0.29}, "mean_basin_volumes_Å3": {"Cr": 10.2, "Mn": 10.9, "Si": 13.2}}, "structure": {"cell": {"a": 4.563, "b": 4.567, "c": 4.565, "beta": 90.22}, "sites": [["Cr", "2a", 0.1392, 0, 0.1136], ["Mn", "2a", 0.3647, 0.726, 0.6123], ["Si", "2a", 0.1547, 0.2063, 0.5956], ["Si", "2a", 0.3436, 0.5167, 0.0941]], "relaxed_in": "r²SCAN", "starting_structure": "a calculated one from the Materials Project"}, "ground_state": {"method": "r²SCAN", "program": "our DFT code", "energy_above_hull_meV_per_atom": 42, "magnetic_order": "ferromagnetic"}, "run_times": {"this_property": ["Our DFT code, r²SCAN single point with Bader charges (8 atoms, 896 k-points, spin-polarised): 79 s on 16 vCPUs (AMD EPYC)."]}}